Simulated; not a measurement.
{"formula": "RhPd5Pt4", "space_group": "C2/m", "property": "orbital make-up of the electronic states", "method": {"name": "r²SCAN, with Löwdin's projections of the states", "program": "our DFT code", "known_error": "In our tests on 61 crystals, our DFT code and VASP agreed within 0.05 eV on a centre and 1 point on a share nine times in ten, but another choice of orbitals often changes a share by 10 to 60% of itself, and typically moves a centre by 0.1 eV, or by 0.3 for an early metal's d and 0.7 for a metal's p."}, "notes": ["Our DFT code projects the states on free atoms' orbitals, made orthogonal by Löwdin's method, and our own script averages over energy, so counts and shares are approximate.", "A shell's centre is the mean energy of the middle 80% of its filled states, over all its element's atoms, and its marks are the means around their 10% and 90% points. Its count includes its share of the bonds, so a formally empty shell has one too.", "Energies are from the Fermi level, and states are counted down to −12 eV. A shell may have gaps between its marks, so its centre is a mean and needn't be a level. Weight in a distant band can pull a mark far out, and the centre too.", "Densities of states are of both spins, and are converged to about 5%, except beside narrow peaks and in dips. Those at the Fermi level are averaged over about 0.1 eV, so beside a steep edge they take in its tail.", "The rest of the states lies in shells that aren't named, such as most elements' outer s, or in no orbital, as between the atoms. Most metals' empty p shells aren't projected on, so their neighbours' counts and shares take in part of that weight.", "These states are calculated without spin–orbit coupling, which would split Pt 5d.", "The remaining notes are on the crystal's structure and ground state.", "The magnetic orders were compared without spin–orbit coupling, which is strong on Rh, and can change which is lowest.", "r²SCAN can give a metal moments that are too large, or that the real one lacks, and can choose the wrong order."], "values": {"filled_shells": {"Rh 4d": {"electrons_per_atom": 8.1, "centre_eV": -2.72, "lower_mark_eV": -5.4, "upper_mark_eV": -0.5}, "Pd 4d": {"electrons_per_atom": 9.2, "centre_eV": -2.7, "lower_mark_eV": -5.0, "upper_mark_eV": -0.6}, "Pt 5d": {"electrons_per_atom": 8.9, "centre_eV": -3.32, "lower_mark_eV": -5.7, "upper_mark_eV": -0.6}}, "states_at_the_fermi_level_per_eV_per_atom": 1.36, "mean_states_per_eV_per_atom_in_ranges_from_the_fermi_level": {"−1.5 to 0 eV": 1.53, "−0.3 to 0 eV": 1.56, "0 to 0.3 eV": 1.07, "0 to 1.5 eV": 0.57}, "shares_at_the_fermi_level_percent": {"Pd 4d": 44, "Pt 5d": 39, "Rh 4d": 11, "the rest": 5}, "states_at_the_fermi_level_per_eV_per_atom_of_its_element": {"Rh 4d": 1.55, "Pd 4d": 1.2, "Pt 5d": 1.32}}, "structure": {"cell": {"a": 14.367, "b": 2.757, "c": 7.865, "beta": 105.55}, "sites": [["Rh", "2a", 0, 0, 0], ["Pd", "2c", 0, 0, 0.5], ["Pd", "4i", 0.1985, 0, 0.5991], ["Pd", "4i", 0.4017, 0, 0.1976], ["Pt", "4i", 0.2004, 0, 0.0995], ["Pt", "4i", 0.4002, 0, 0.704]], "relaxed_in": "r²SCAN", "starting_structure": "a calculated one from the Alexandria database"}, "ground_state": {"method": "r²SCAN", "program": "our DFT code", "energy_above_hull_meV_per_atom": 10, "magnetic_order": "ferromagnetic"}, "notes_on_the_results": {"notes": ["Within 1.5 eV of the Fermi level the density of states, per eV and atom and averaged over about 0.1 eV, is highest (1.79) at −0.35 eV. Within 1.5 eV of the Fermi level it is lowest (0.25) at the upper end of that range."]}, "run_times": {"this_property": ["Our DFT code, r²SCAN single point with density of states (10 atoms, 845 k-points, 5,184-point k-mesh for the density of states, spin-polarised): 3.6 min on 16 vCPUs (AMD EPYC)."]}}